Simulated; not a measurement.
{"formula": "Mg5TeSe4", "space_group": "I-4m2", "property": "infrared spectrum", "method": {"name": "r²SCAN+rVV10, from the harmonic vibrations at Γ and the Born charges, with the response to a field in r²SCAN", "program": "dft", "known_error": "In our tests of r²SCAN on 200 measured infrared and Raman lines of 41 crystals, half of the frequencies were within 1.6% and nine in ten within 7%, soft ones worst, but no intensity was compared with a measurement."}, "notes": ["By symmetry, the optical modes are 4A1, seen in Raman spectra alone; and 5B2 + 9E, seen in both Raman and infrared spectra.", "Only a few kinds of bond are examined in naming a mode's motion, so it may also stretch others.", "The lines are at their harmonic, transverse frequencies. Stability away from Γ wasn't calculated. Intensities are areas, averaged over directions and for a mole of the formula as it's written. A relative one has the largest as 100, and is null where symmetry forbids the line. Brackets give the direction of the field that is absorbed. Only the main shares of the kinetic energy are given.", "The values leave out spin–orbit coupling.", "The remaining notes are on the crystal's structure and ground state.", "The gap in r²SCAN+rVV10 is typically 20 to 30% too narrow, by our tests."], "structure": {"cell": {"a": 4.274, "c": 29.988}, "sites": [["Mg", "2a", 0, 0, 0], ["Mg", "4e", 0, 0, 0.1925], ["Mg", "4e", 0, 0, 0.4041], ["Te", "2c", 0, 0.5, 0.25], ["Se", "4f", 0, 0.5, 0.048], ["Se", "4f", 0, 0.5, 0.6441]], "relaxed_in": "r²SCAN+rVV10", "starting_structure": "a calculated one, made by putting other elements into a structure from the Materials Project or the Crystallography Open Database and relaxing it with the learned potential PET-OMat"}, "values": {"infrared_active_lines": 14, "strongest_line_cm-1": 273, "its_intensity_km_per_mol": 1308, "total_intensity_km_per_mol": 2792, "highest_polar_longitudinal_frequency_cm-1": 334, "lines": [{"frequency_cm-1": 46, "symmetry": "E (⊥ c)", "relative_intensity": 0, "raman_active": true, "kinetic_energy": "Te 46%, Se 34%, Mg 20%"}, {"frequency_cm-1": 54, "symmetry": "E (⊥ c)", "relative_intensity": 0, "raman_active": true, "kinetic_energy": "Se 68%, Mg 23%"}, {"frequency_cm-1": 73, "symmetry": "E (⊥ c)", "relative_intensity": 0, "raman_active": true, "kinetic_energy": "Se 68%, Mg 24%"}, {"frequency_cm-1": 84, "symmetry": "B2 (∥ c)", "relative_intensity": 0, "raman_active": true, "kinetic_energy": "Se 43%, Te 41%, Mg 16%"}, {"frequency_cm-1": 84, "symmetry": "E (⊥ c)", "relative_intensity": 0, "raman_active": true, "kinetic_energy": "Se 75%, Mg 25%"}, {"frequency_cm-1": 93, "symmetry": "A1", "relative_intensity": null, "raman_active": true, "kinetic_energy": "Se 82%, Mg 18%"}, {"frequency_cm-1": 147, "symmetry": "B2 (∥ c)", "relative_intensity": 0, "raman_active": true, "kinetic_energy": "Se 68%, Te 27%"}, {"frequency_cm-1": 156, "symmetry": "A1", "relative_intensity": null, "raman_active": true, "kinetic_energy": "Se 96%"}, {"frequency_cm-1": 250, "symmetry": "E (⊥ c)", "relative_intensity": 11, "raman_active": true, "kinetic_energy": "Mg 85%", "motion": "stretches Mg–Te"}, {"frequency_cm-1": 261, "symmetry": "E (⊥ c)", "relative_intensity": 17, "raman_active": true, "kinetic_energy": "Mg 74%, Se 26%", "motion": "stretches Mg–Se"}, {"frequency_cm-1": 267, "symmetry": "B2 (∥ c)", "relative_intensity": 71, "raman_active": true, "kinetic_energy": "Mg 78%, Se 19%", "motion": "stretches Mg–Se"}, {"frequency_cm-1": 267, "symmetry": "E (⊥ c)", "relative_intensity": 12, "raman_active": true, "kinetic_energy": "Mg 76%, Se 24%", "motion": "stretches Mg–Se"}, {"frequency_cm-1": 270, "symmetry": "E (⊥ c)", "relative_intensity": 3, "raman_active": true, "kinetic_energy": "Mg 76%, Se 24%", "motion": "stretches Mg–Se"}, {"frequency_cm-1": 273, "symmetry": "E (⊥ c)", "relative_intensity": 100, "raman_active": true, "kinetic_energy": "Mg 76%, Se 24%", "motion": "stretches Mg–Se"}, {"frequency_cm-1": 311, "symmetry": "B2 (∥ c)", "relative_intensity": 0, "raman_active": true, "kinetic_energy": "Mg 97%", "motion": "stretches Mg–Se"}, {"frequency_cm-1": 316, "symmetry": "A1", "relative_intensity": null, "raman_active": true, "kinetic_energy": "Mg 95%", "motion": "stretches Mg–Se"}, {"frequency_cm-1": 324, "symmetry": "B2 (∥ c)", "relative_intensity": 0, "raman_active": true, "kinetic_energy": "Mg 84%", "motion": "stretches Mg–Se"}, {"frequency_cm-1": 327, "symmetry": "A1", "relative_intensity": null, "raman_active": true, "kinetic_energy": "Mg 83%, Se 17%", "motion": "stretches Mg–Se"}]}, "ground_state": {"method": "r²SCAN+rVV10", "program": "dft", "energy_above_hull_meV_per_atom": 30, "magnetic_order": "none"}, "notes_on_the_results": {"notes": ["The Born charges, as means over directions and each element's atoms, are 1.90 for Mg, −1.74 for Te and −1.94 for Se."]}, "run_times": {"this_property": ["r²SCAN+rVV10 finite-difference Γ-point phonons with their ground state (10 atoms, 81 k-points): 63 s on 16 vCPUs (AMD EPYC).", "r²SCAN DFPT permittivity and Born charges with their ground state (10 atoms, 81 k-points, further k-points of its own for the field's response): 41 s on 4 vCPUs (AMD EPYC 9R05).", "Together these used 20 vCPU-minutes."]}}